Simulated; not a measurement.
{"formula": "YAg2Al2", "space_group": "I4/mmm", "property": "orbital make-up of the electronic states", "method": {"name": "r²SCAN, with Löwdin's projections of the states", "program": "our DFT code", "known_error": "In our tests on 61 crystals, our DFT code and VASP agreed within 0.05 eV on a centre and 1 point on a share nine times in ten, but another choice of orbitals often changes a share by 10 to 60% of itself, and typically moves a centre by 0.1 eV, or by 0.3 for an early metal's d and 0.7 for a metal's p."}, "notes": ["Our DFT code projects the states on free atoms' orbitals, made orthogonal by Löwdin's method, and our own script averages over energy, so counts and shares are approximate.", "A shell's centre is the mean energy of the middle 80% of its filled states, over all its element's atoms, and its marks are the means around their 10% and 90% points. Its count includes its share of the bonds, so a formally empty shell has one too.", "Energies are from the Fermi level, and states are counted down to −12 eV, or −17 for Y 4d and Al 3p. A shell may have gaps between its marks, so its centre is a mean and needn't be a level. Weight in a distant band can pull a mark far out, and the centre too.", "Densities of states are of both spins, and are converged to about 5%, except beside narrow peaks and in dips. Those at the Fermi level are averaged over about 0.1 eV, so beside a steep edge they take in its tail.", "The rest of the states lies in shells that aren't named, such as most elements' outer s, or in no orbital, as between the atoms. Most metals' empty p shells aren't projected on, so their neighbours' counts and shares take in part of that weight.", "The d shell of Y is wide enough to take in part of the neighbours' states, so its weight in the filled states and at the Fermi level can be too high."], "structure": {"cell": {"a": 4.181, "c": 11.433}, "sites": [["Y", "2a", 0, 0, 0], ["Ag", "4e", 0, 0, 0.3838], ["Al", "4d", 0, 0.5, 0.25]], "relaxed_in": "r²SCAN", "starting_structure": "a calculated one from the Open Quantum Materials Database"}, "values": {"filled_shells": {"Y 4d": {"electrons_per_atom": 2.0, "centre_eV": -1.96, "lower_mark_eV": -5.9, "upper_mark_eV": -0.2}, "Ag 4d": {"electrons_per_atom": 9.7, "centre_eV": -5.7, "lower_mark_eV": -6.5, "upper_mark_eV": -4.6}, "Al 3p": {"electrons_per_atom": 2.5, "centre_eV": -3.09, "lower_mark_eV": -7.0, "upper_mark_eV": -0.5}}, "states_at_the_fermi_level_per_eV_per_atom": 0.44, "mean_states_per_eV_per_atom_in_ranges_from_the_fermi_level": {"−1.5 to 0 eV": 0.5, "−0.3 to 0 eV": 0.48, "0 to 0.3 eV": 0.43, "0 to 1.5 eV": 0.34}, "shares_at_the_fermi_level_percent": {"Y 4d": 39, "Al 3p": 37, "Ag 4d": 6, "the rest": 17}, "states_at_the_fermi_level_per_eV_per_atom_of_its_element": {"Y 4d": 0.87, "Ag 4d": 0.066, "Al 3p": 0.41}}, "ground_state": {"method": "r²SCAN", "program": "our DFT code", "energy_above_hull_meV_per_atom": 85, "magnetic_order": "none"}, "notes_on_the_results": {"notes": ["Within 1.5 eV of the Fermi level the density of states, per eV and atom and averaged over about 0.1 eV, is highest (0.58) at −0.45 eV. It stays above half of that from −2.68 to +1.03 eV, which reaches beyond those 1.5 eV. Within 1.5 eV of the Fermi level it is lowest (0.20) at +1.15 eV."]}, "run_times": {"this_property": ["Our DFT code, r²SCAN single point with density of states (5 atoms, 9×9×9 k-mesh, 17×17×17 k-mesh for the density of states): 37 s on 4 vCPUs (Intel Xeon)."]}}